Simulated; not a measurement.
{"formula": "Ta2VPt3", "space_group": "Pmma", "property": "Bader charges", "method": {"name": "r²SCAN, with Bader's analysis of the density", "program": "our DFT code", "known_error": "In our tests on over 100 crystals, our DFT code's and VASP's mean charges of an element differed by 0.01 e in the median, and by about 0.3 e at most, in perchlorates, where our DFT code's match a calculation with all the electrons."}, "notes": ["A Bader charge is not an oxidation state: in a salt it's usually smaller, and in an alloy it also counts how the atoms share the space.", "Our own script averages the atoms' charges, and gives any maximum of the density on a bond between two like atoms of a non-metal or metalloid to those atoms.", "Electrons between the atoms, as in an electride, count as an atom's unless the density has a maximum there.", "The values leave out spin–orbit coupling.", "The remaining notes are on the crystal's structure and ground state.", "r²SCAN can give a metal moments that are too large, or that the real one lacks, and can choose the wrong order."], "values": {"mean_charges_e": {"Ta": 1.23, "V": 1.11, "Pt": -1.19}, "mean_basin_volumes_Å3": {"Ta": 13.2, "V": 10.3, "Pt": 19.0}}, "structure": {"cell": {"a": 13.721, "b": 2.78, "c": 4.92}, "sites": [["Ta", "4i", 0.0861, 0, 0.1688], ["V", "2e", 0.25, 0, 0.5031], ["Pt", "2f", 0.25, 0.5, 0.9961], ["Pt", "4j", 0.0842, 0.5, 0.6625]], "relaxed_in": "r²SCAN", "starting_structure": "a calculated one, made by putting other elements into a structure from the Materials Project or the Crystallography Open Database and relaxing it with the learned potential PET-OMat"}, "ground_state": {"method": "r²SCAN", "program": "our DFT code", "energy_above_hull_meV_per_atom": 0, "magnetic_order": "antiferromagnetic"}, "run_times": {"this_property": ["Our DFT code, r²SCAN single point with Bader charges (24 atoms, 240 k-points, spin-polarised): 1.8 min on 16 vCPUs (AMD EPYC)."]}}